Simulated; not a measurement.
{"formula": "Ni5SbSe2", "space_group": "I4/mmm", "property": "plasma frequency and Fermi velocity", "method": {"name": "r²SCAN+rVV10", "program": "The DFT code and BoltzTraP2 26.3.1", "known_error": "In our tests on 28 metals, its plasma frequencies missed the measured ones by 13% in the median and were mostly too high, most of all in the magnets Fe and FeSn, at 1.7 and 2.6 times the measured."}, "notes": ["BoltzTraP2 interpolated the bands from 180 irreducible k-points. The sums over the Fermi surface are at 300 K, without spin–orbit coupling. The plasma frequency is Drude's, unscreened. All electrons are taken to have one mean free path λ, which isn't calculated. Correlations that make electrons heavier are left out."], "structure": {"cell": {"a": 3.705, "c": 17.75}, "sites": [["Ni", "2a", 0, 0, 0], ["Ni", "8g", 0, 0.5, 0.1013], ["Sb", "2b", 0, 0, 0.5], ["Se", "4e", 0, 0, 0.1799]], "relaxed_in": "r²SCAN+rVV10", "starting_structure": "a calculated one from the Alexandria database"}, "values": {"plasma_frequency_eV": 3.52, "rms_fermi_velocity_1e5_m_per_s": 3.34, "resistivity_times_mean_free_path_1e-16_ohm_m2": 13.7, "lowest_plasma_frequency_eV": 1.42, "highest_plasma_frequency_eV": 4.19, "resistivity_times_mean_free_path_along_best_axis_1e-16_ohm_m2": 9.68, "resistivity_times_mean_free_path_along_worst_axis_1e-16_ohm_m2": 83.1}, "ground_state": {"method": "r²SCAN+rVV10", "program": "dft", "energy_above_hull_meV_per_atom": 0, "magnetic_order": "none"}, "notes_on_the_results": {"notes": ["The plasma frequency is 4.19 eV in the ab plane and 1.42 along c, with a root mean square of 3.52. On their own k-mesh, these sums have 0.65 states per eV and atom at the Fermi level.", "The resistivity times λ is 9.68 × 10⁻¹⁶ Ω m² in the ab plane and 83.1 along c, with a harmonic mean of 13.7."]}, "run_times": {"this_property": ["r²SCAN+rVV10 single point with band energies (8 atoms, 512 k-points, bands at 72 k-points): 16 s on 4 vCPUs (AMD EPYC).", "r²SCAN+rVV10 single point with band energies, 2 runs (8 atoms, 512 k-points): 9 s (bands at 180 k-points) and 13 s (bands at 320 k-points) on 16 vCPUs (AMD EPYC).", "BoltzTraP2, band interpolation and Boltzmann transport, 2 runs (8 atoms, 6 bands): 4 s (72 irreducible k-points) and 5 s (180 irreducible k-points) on 4 vCPUs (AMD EPYC).", "Together these used 7.5 vCPU-minutes."]}}